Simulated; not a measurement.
{"formula": "C12H18O5", "space_group": "P-1", "property": "effective masses", "method": {"name": "r²SCAN+rVV10 without spin–orbit coupling or phonons, as the bare bands' conductivity masses, averaged over each edge's carriers at 300 K", "program": "The DFT code and BoltzTraP2 26.3.1"}, "notes": ["A carrier's mass is the harmonic mean over directions.", "The distance to the next band is the least at one k-point, among the states within 0.1 eV of the edge.", "A density-of-states mass gives the effective density of states at 300 K, and can lie under the conductivity mass where a band isn't parabolic.", "Values are capped at 50 mₑ. A heavier mass is only rough, and the interpolation's noise can make it far too light.", "Coordinates of k are in the reciprocal axes of the conventional cell.", "The remaining notes are on the crystal's structure and ground state.", "In a crystal of molecules, the gap in r²SCAN+rVV10 was typically 35 to 45% narrower than by G₀W₀ in our tests."], "structure": {"cell": {"a": 5.937, "b": 6.173, "c": 16.608, "alpha": 91.59, "beta": 89.55, "gamma": 114.73}, "sites": [["C", "2i", 0.0057, 0.2487, 0.0711], ["C", "2i", 0.0121, 0.4427, 0.1264], ["C", "2i", 0.172, 0.4866, 0.8726], ["C", "2i", 0.1739, 0.7591, 0.5519], ["C", "2i", 0.1975, 0.0172, 0.6776], ["C", "2i", 0.2237, 0.0066, 0.5861], ["C", "2i", 0.2399, 0.5583, 0.1775], ["C", "2i", 0.3142, 0.6327, 0.5937], ["C", "2i", 0.4249, 0.7877, 0.1411], ["C", "2i", 0.4326, 0.0695, 0.7256], ["C", "2i", 0.4386, 0.2052, 0.3663], ["C", "2i", 0.4649, 0.119, 0.281], ["H", "2i", -0.0253, 0.6463, 0.5553], ["H", "2i", 0.0576, 0.848, 0.6992], ["H", "2i", 0.0936, 0.0666, 0.5588], ["H", "2i", 0.1372, 0.1564, 0.6954], ["H", "2i", 0.1665, 0.3406, 0.8336], ["H", "2i", 0.1835, 0.9831, 0.0087], ["H", "2i", 0.1953, 0.5162, 0.6398], ["H", "2i", 0.2181, 0.7733, 0.4876], ["H", "2i", 0.3345, 0.577, 0.9104], ["H", "2i", 0.2852, 0.049, 0.2505], ["H", "2i", 0.326, 0.4349, 0.1864], ["H", "2i", 0.3281, 0.3081, 0.3614], ["H", "2i", 0.3465, 0.5143, 0.5495], ["H", "2i", 0.332, 0.0532, 0.4038], ["H", "2i", 0.3325, 0.9051, 0.1301], ["H", "2i", 0.408, 0.136, 0.5687], ["H", "2i", 0.4092, 0.7283, 0.7529], ["H", "2i", 0.495, 0.7504, 0.0839], ["O", "2i", 0.1688, 0.6187, 0.2548], ["O", "2i", 0.183, 0.193, 0.066], ["O", "2i", 0.1959, 0.8538, 0.9727], ["O", "2i", 0.3679, 0.0999, 0.8069], ["O", "2i", 0.3953, 0.705, 0.3032]], "relaxed_in": "r²SCAN+rVV10", "starting_structure": "a measured one from the Crystallography Open Database"}, "values": {"electron_mass_mₑ": 8.7, "electron_masses_by_direction_mₑ": {"at 12° from [1−10]": 3.9, "at 10° from [110]": 11, "normal to the ab plane": "over 50"}, "electron_density_of_states_mass_mₑ": 8.3, "effective_density_of_conduction_states_at_300_K_per_cm3": 6e+20, "conduction_bottom_at": "near k = (0.1, −0.33, 0.17)", "distance_to_the_next_conduction_band_eV": 0.12, "hole_mass_mₑ": 13, "hole_masses_by_direction_mₑ": {"at 11° from [110]": 5.4, "at 8° from [1−10]": 27, "along c": "over 50"}, "hole_density_of_states_mass_mₑ": 9.9, "effective_density_of_valence_states_at_300_K_per_cm3": 7.8e+20, "valence_top_at": "zone-boundary point k = (0, 0.5, −0.5)", "distance_to_the_next_valence_band_eV": 0.01}, "ground_state": {"method": "r²SCAN+rVV10", "program": "dft", "energy_above_hull_meV_per_atom": 247, "magnetic_order": "none"}, "notes_on_the_results": {"notes": ["Electrons, whose edge lies at a point near k = (0.1, −0.33, 0.17): 3.92 mₑ at 12° from [1−10], 11.0 at 10° from [110] and 16000 normal to the ab plane, with a harmonic mean of 8.67. Their density-of-states mass, with all bands and valleys, is 8.31 mₑ. At the edge's own wavevector, the next band lies 0.15 eV higher. Among the states within 0.1 eV of the edge, that vertical distance falls to about 0.12 eV.", "Holes, whose edge lies at the zone-boundary point k = (0, 0.5, −0.5): 5.41 mₑ at 11° from [110], 26.7 at 8° from [1−10] and 1400 along c, with a harmonic mean of 13.5. Their density-of-states mass, with all bands and valleys, is 9.91 mₑ. At the edge's own wavevector, the next band lies 0.02 eV lower. Among the states within 0.1 eV of the edge, that vertical distance falls to about 0.01 eV.", "The remaining notes are on the crystal's structure and ground state.", "Its volume ends 6% smaller than in the measured structure from which it began. The calculation leaves out thermal and zero-point expansion."], "on_the_method": {"known_error": "We have no test on crystals of molecules or on bands as narrow as its electrons' and holes', whose masses depend strongly on the functional, and whose real carriers often hop as small polarons."}}, "run_times": {"this_property": ["r²SCAN+rVV10 single point with band energies, 5 runs (70 atoms, 24 k-points): from 14 s (bands at 1 k-point) to 73 s (bands at 320 k-points) on 16 vCPUs, summing to 3.5 min.", "BoltzTraP2, band interpolation and Boltzmann transport (70 atoms, 4 bands, 246 irreducible k-points): 3 s on 4 vCPUs (AMD EPYC).", "Together these used 56 vCPU-minutes."]}}